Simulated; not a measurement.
{"formula": "Pd13Au3", "space_group": "Amm2", "property": "magnetic ground state among collinear orders", "method": {"name": "r²SCAN", "program": "dft", "known_error": "On metals with no moment on V to Ni or in an f shell in our tests, it told rightly whether a magnet has a net moment or is an antiferromagnet in 4 of 7, gave moments to 7 of 18 that have no magnetic order, and made weak magnets' moments several times too large. Its competing phases and elements may have used any of our builds. Put on one zero, their energies agreed within 0.13 meV per atom in nine of ten, but about one magnetic run in fifty ended in another state."}, "notes": ["The moments are spins alone, and a site's is that within a sphere whose radius is about 0.4 of its atom's shortest bond.", "A label such as Pd1 counts that element's sites, in the structure's order.", "The values with spin–orbit coupling rest on a further run, with no atom moved and the spins started along c. All the others leave it out."], "caution": "Some of these results are doubtful; see the notes after them.", "structure": {"cell": {"a": 7.897, "b": 7.901, "c": 7.912}, "sites": [["Pd", "2a", 0, 0, 0], ["Pd", "2a", 0, 0, 0.4953], ["Pd", "2b", 0.5, 0, 0.0006], ["Pd", "4c", 0.2485, 0, 0.2468], ["Pd", "4d", 0, 0.2466, 0.2481], ["Pd", "4e", 0.5, 0.2479, 0.2471], ["Pd", "8f", 0.2478, 0.2488, 0.998], ["Au", "2b", 0.5, 0, 0.4948], ["Au", "4c", 0.248, 0, 0.7492]], "relaxed_in": "r²SCAN", "starting_structure": "a calculated one from the Alexandria database"}, "values": {"magnetic_order": "ferromagnetic", "kind_of_order_is_decided_in_this_method": true, "net_moment_μB_per_formula_unit": 3.98, "magnetisation_T": 0.19, "site_moments_μB": {"Pd1": 0.29, "Pd2": 0.33, "Pd3": 0.35, "Pd4": 0.33, "Pd5": 0.33, "Pd6": 0.28, "Pd7": 0.31, "Au1": 0.04, "Au2": 0.05}, "spin_polarisation_at_fermi_level_percent": -61, "with_spin_orbit": {"sizes_of_spin_moments_μB": {"Pd": 0.3}, "net_spin_moment_μB_per_formula_unit": 3.83}, "without_it_on_the_same_k_points": {"sizes_of_spin_moments_μB": {"Pd": 0.34}, "net_spin_moment_μB_per_formula_unit": 4.32}, "list_of_orders": [{"order": "parallel spins", "energy_meV_per_magnetic_atom": 0}, {"order": "no moments", "energy_meV_per_magnetic_atom": 6.2}]}, "ground_state": {"method": "r²SCAN", "program": "dft", "energy_above_hull_meV_per_atom": 11}, "notes_on_the_results": {"notes": ["By their coarse meshes of k-points, the list's energies can be several meV off.", "The polarisation is averaged over about 0.1 eV, and is negative since it favours the minority spin.", "DFT often gives a metal weak moments that the real one lacks, so this one's may not be real.", "This is the lowest state found from ten collinear starts. The list's distances and energies, per Pd, are from rougher runs with fewer k-points, on the structure relaxed from parallel spins. With the full k-points, and relaxed only where that promised a gain, the best other state lies 6.5 meV per Pd higher."]}}